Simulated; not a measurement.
{"formula": "La2WC3", "space_group": "Cmce", "property": "effective masses", "method": {"name": "r²SCAN without spin–orbit coupling or phonons, as the bare bands' conductivity masses, averaged over each edge's carriers at 300 K", "program": "The DFT code and BoltzTraP2 26.3.1", "known_error": "In our tests against HSE06 with spin–orbit coupling, r²SCAN's mean masses were 8% off for the electrons of 12 semiconductors and 13% off for the holes of nine, which were mostly too light."}, "notes": ["A carrier's mass is the harmonic mean over directions.", "The distance to the next band is the least at one k-point, among the states within 0.1 eV of the edge.", "Coordinates of k are in the reciprocal axes of the conventional cell.", "The remaining notes are on the crystal's structure and ground state.", "In an intermetallic compound, boride, carbide or silicide of a transition metal, the gap in r²SCAN can be too wide as well as too narrow."], "structure": {"cell": {"a": 5.956, "b": 11.509, "c": 12.801}, "sites": [["La", "8f", 0, 0.0476, 0.1469], ["La", "8f", 0, 0.1384, 0.5784], ["W", "8f", 0, 0.2501, 0.8383], ["C", "8e", 0.25, 0.3003, 0.25], ["C", "8f", 0, 0.0821, 0.369], ["C", "8f", 0, 0.1555, 0.963]], "relaxed_in": "r²SCAN", "starting_structure": "a calculated one from the Alexandria database"}, "values": {"electron_mass_mₑ": 0.4, "electron_masses_by_direction_mₑ": {"along c": 0.22, "along a": 0.66, "along b": 0.68}, "electron_density_of_states_mass_mₑ": 0.42, "effective_density_of_conduction_states_at_300_K_per_cm3": 6.8e+18, "conduction_bottom_at": "zone-boundary point k = (0, 1, 0)", "distance_to_the_next_conduction_band_eV": 0.27, "hole_mass_mₑ": 0.65, "hole_masses_by_direction_mₑ": {"along a": 0.45, "along b": 0.79, "along c": 0.87}, "hole_density_of_states_mass_mₑ": 1.0, "effective_density_of_valence_states_at_300_K_per_cm3": 2.7e+19, "valence_top_at": "Γ", "distance_to_the_next_valence_band_eV": 0.0}, "ground_state": {"method": "r²SCAN", "program": "dft", "energy_above_hull_meV_per_atom": 0, "magnetic_order": "none"}, "run_times": {"this_property": ["r²SCAN single point with band energies, 6 runs (24 atoms, 81 k-points): from 18 s (bands at 34 k-points) to 90 s (bands at 320 k-points) on 16 vCPUs (Intel Xeon), summing to 5.1 min.", "BoltzTraP2, band interpolation and Boltzmann transport (24 atoms, 7 bands, 664 irreducible k-points): 17 s on 4 vCPUs (AMD EPYC).", "Together these used 83 vCPU-minutes."]}}